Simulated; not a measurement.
{"formula": "V3O5", "space_group": "P2/c", "property": "a calculation that gave no result", "of": {"calculation": "the electrons' response", "settings": {"functional": "hse06"}}, "method": {"name": "the electrons' response in HSE06, for the crystal as relaxed in r²SCAN+U (U = 1 eV on V)", "program": "dft"}, "notes": ["The remaining notes are on the crystal's structure and ground state.", "In our tests on oxides, the gap in r²SCAN with a U missed measured ones by 0.5 eV on average, and was about as often too wide as too narrow.", "r²SCAN+U can choose the wrong magnetic order, or give one to a crystal that really has none."], "structure": {"cell": {"a": 9.862, "b": 5.083, "c": 6.96, "beta": 109.14}, "sites": [["V", "2a", 0, 0, 0], ["V", "2b", 0.5, 0.5, 0], ["V", "4g", 0.1301, 0.495, 0.4082], ["V", "4g", 0.3662, 0.0032, 0.0916], ["O", "2e", 0, 0.1853, 0.25], ["O", "2f", 0.5, 0.2951, 0.25], ["O", "4g", 0.0781, 0.3413, 0.6357], ["O", "4g", 0.1992, 0.15, 0.0345], ["O", "4g", 0.3142, 0.3404, 0.4777], ["O", "4g", 0.4181, 0.1509, 0.863]], "relaxed_in": "r²SCAN+U (U = 1 eV on V)", "starting_structure": "a measured one from the Crystallography Open Database"}, "ground_state": {"method": "r²SCAN+U", "program": "dft", "energy_above_hull_meV_per_atom": 0, "magnetic_order": "ferromagnetic"}, "notes_on_the_results": {"notes": ["The hybrid's run starts from a semilocal one with whole bands filled, and that did not reach self-consistency, as can happen where it has no gap."]}, "run_times": {"this_calculation": ["HSE06 single point (32 atoms, 36 k-points, spin-polarised): 30 min on 16 vCPUs (AMD EPYC).", "HSE06 DFPT permittivity and Born charges with their ground state, with its SCF unconverged, 2 runs (32 atoms, 36 k-points, spin-polarised): 2.4 to 3.0 min each on 32 vCPUs (AMD EPYC).", "Together these used 11 vCPU-hours."]}}